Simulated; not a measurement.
{"formula": "Ba8PtAu4", "space_group": "R-3m", "property": "optical response and colour of a metal", "method": {"name": "r²SCAN", "program": "dft", "known_error": "In our tests on 21 metals, its reflectance near 633 nm missed the measured one by 4 percentage points in the median, but by 19 to 28 in copper, TiN and AuAl₂, and in an earlier test by 38 in VN."}, "notes": ["The spectrum is that of independent particles, without local fields or spin–orbit coupling. The free electrons' damping isn't calculated, but taken as 0.1 eV. The transitions between bands are smeared by 0.1 eV, and their lifetimes, which would smooth peaks and dips, are left out.", "A reflectance is a flat surface's at normal incidence, and the colour is that of its mirror reflection in daylight. They and ε are means over polarisations. The film is free-standing and has that mean ε, and the sunlight is AM1.5G. The sphere is far smaller than the wavelength, and a value for a range is a mean over photon energy.", "r²SCAN puts the filled d bands of Au too high, so any transitions from them begin too low, in a true metal by some tenths of an eV.", "The lowest plasmon is taken as the first energy at which ε₁ rises through zero with an ε₂ under 2, or under 5 if that zero is sharp. The strongest peak of energy loss can lie far higher."], "structure": {"cell": {"a": 9.374, "c": 22.762}, "sites": [["Ba", "6c", 0, 0, 0.2438], ["Ba", "18h", 0.1589, 0.8411, 0.0828], ["Pt", "3a", 0, 0, 0], ["Au", "3b", 0, 0, 0.5], ["Au", "9d", 0.5, 0, 0.5]], "relaxed_in": "r²SCAN", "starting_structure": "a calculated one from the Alexandria database"}, "values": {"unscreened_plasma_energy_of_free_electrons_eV": 1.84, "least_unscreened_plasma_energy_over_polarisations_eV": 1.71, "polarisation_of_plasmon_and_onset": "along c", "lowest_plasmon_eV": 2.95, "interband_onset_eV": null, "width_of_clear_window_above_plasmon_eV": 0.0, "reflectance_percent": {"450 nm": 41, "550 nm": 59, "633 nm": 62, "650 nm": 62}, "permittivity_at_633_nm": {"ε1": -6.7, "ε2": 7.7}, "interband_ε2": {"0.5 eV": 44, "0.75 eV": 29, "1 eV": 25, "1.25 eV": 23, "1.5 eV": 17, "2 eV": 7.2, "3 eV": 1.7, "5 eV": 3.2}, "plasmonic_quality_−ε1/ε2_at_633_nm": 0.86, "colour_CIELAB": {"L*": 82, "a*": -5, "b*": 17, "C*": 18}, "sunlight_absorbed_by_an_opaque_piece_percent": 43, "daylight_through_a_10_nm_film_percent": 57, "width_of_hyperbolic_range_eV": 0.0, "absorption_of_a_small_sphere_in_water_um2_per_um3": {"400 to 700 nm": 52, "700 to 1350 nm": 7.6}, "mean_interband_ε2_from_800_to_2500_nm": 27}, "ground_state": {"method": "r²SCAN", "program": "dft", "energy_above_hull_meV_per_atom": 22, "magnetic_order": "none"}, "notes_on_the_results": {"notes": ["The free electrons' plasma energy is 1.84 eV (1.7 across c and 2.1 along c). The plasmon is given for light polarised along c, where the crystal conducts best. With the transitions between bands, the lowest plasmon lies at 2.95 eV, where that polarisation's ε₁ rises through zero and ε₂, with the free electrons' part, is 1.8. By axis, the lowest plasmons are: 2.98 eV across c and 2.95 eV along c.", "Up to 8 eV, the mean ε₂ of the transitions between bands has a local peak of 5.4 at 4.5 eV. For light polarised along c, the ε₂ of the transitions between bands is already over 1 at 0.3 eV, the lowest energy that is looked at, so no onset is given. It is over 1 at the plasmon, so no clear window, in which it would stay under 1, opens there.", "At 633 nm, depending on the polarisation, it reflects 60% across c and 65% along c, a contrast of 4 points by the unrounded values.", "Between 0.5 and 5 eV, a small sphere of it in water absorbs with its most prominent peak at 2.60 eV, where its cross-section for each volume is 115 μm² per μm³ and ε is −3.1 + 2.3i for the polarisation that absorbs most. The sphere's plasmon needs ε₁ near −3.5 and a small ε₂.", "From 4.55 eV to 5.00 eV, ε₁ is negative for one polarisation and positive for another, and that is the widest of several such stretches. But to count as hyperbolic it has to be larger in size than ε₂ in both, and no such range is 0.05 eV wide. Within that stretch it comes nearest at 4.92 eV, where ε is 0.76 + 3.3i across c and −0.68 + 2.9i along c."]}, "run_times": {"this_property": ["r²SCAN single point with independent-particle optics (13 atoms, 5×5×5 k-mesh, 282 bands, k·p interpolation between the k-points): 3.9 min on 4 vCPUs (AMD EPYC)."]}}